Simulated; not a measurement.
{"formula": "Fr2NaBiI6", "space_group": "Fm-3m", "property": "orbital make-up of the electronic states", "method": {"name": "r²SCAN+rVV10, with Löwdin's projections of the states", "program": "our DFT code", "known_error": "In our tests on 61 crystals, our DFT code and VASP agreed within 0.05 eV on a centre and 1 point on a share nine times in ten, but another choice of orbitals often changes a share by 10 to 60% of itself, and typically moves a centre by 0.1 eV, or by 0.3 for an early metal's d and 0.7 for a metal's p."}, "notes": ["Our DFT code projects the states on free atoms' orbitals, made orthogonal by Löwdin's method, and our own script averages over energy, so counts and shares are approximate.", "A shell's centre is the mean energy of the middle 80% of its filled states, over all its element's atoms, and its marks are the means around their 10% and 90% points. Its count includes its share of the bonds, so a formally empty shell has one too.", "Energies are from the valence-band top, and states are counted down to −17 eV. A shell may have gaps between its marks, so its centre is a mean and needn't be a level. Weight in a distant band can pull a mark far out, and the centre too.", "The shares of the highest filled and the lowest empty state are means over any states that are degenerate with them. Those within 0.3 eV can differ, since a flatter band nearby can outweigh that state.", "The rest of the states lies in shells that aren't named, such as most elements' outer s, or in no orbital, as between the atoms. Most metals' empty p shells aren't projected on, so their neighbours' counts and shares take in part of that weight.", "These states are calculated without spin–orbit coupling, which would split Bi 6p and I 5p.", "The remaining notes are on the crystal's structure and ground state.", "Nearly all the compounds of Fr from which the hull is built are copies of like elements' compounds, so a missing competing phase is likelier than usual.", "Without spin–orbit coupling, the gap in r²SCAN+rVV10 of a compound of Pb, Bi or Po can be far wider than the real one, as it is in PbTe and Bi₂Te₃.", "With spin–orbit coupling a gap in r²SCAN+rVV10 is usually too narrow, so it needn't be nearer the real one than the gap without."], "structure": {"cell": {"a": 12.23}, "sites": [["Fr", "8c", 0.25, 0.25, 0.25], ["Na", "4a", 0, 0, 0], ["Bi", "4b", 0.5, 0.5, 0.5], ["I", "24e", 0.2509, 0, 0]], "relaxed_in": "r²SCAN+rVV10", "starting_structure": "a guess, made by putting other elements into another crystal's structure, with its cell estimated from like compounds, by learned potentials and a fit to DFT's volumes"}, "values": {"filled_shells": {"Bi 6s": {"electrons_per_atom": 2.0, "centre_eV": -9.98, "lower_mark_eV": -12.4, "upper_mark_eV": -3.5}, "Bi 6p": {"electrons_per_atom": 2.3, "centre_eV": null, "lower_mark_eV": null, "upper_mark_eV": -2.5}, "I 5p": {"electrons_per_atom": 5.5, "centre_eV": -1.05, "lower_mark_eV": -2.7, "upper_mark_eV": -0.3}}, "shares_within_0.3_eV_of_the_valence_band_top_percent": {"I 5p": 96, "Bi 6s": 3, "the rest": 1}, "shares_within_0.3_eV_of_the_conduction_band_bottom_percent": {"Bi 6p": 56, "I 5p": 18, "the rest": 26}, "shares_of_the_highest_filled_state_percent": {"I 5p": 100}, "shares_of_the_lowest_empty_state_percent": {"Bi 6p": 57, "I 5p": 13, "the rest": 30}}, "ground_state": {"method": "r²SCAN+rVV10", "program": "our DFT code", "energy_above_hull_meV_per_atom": 26, "magnetic_order": "none"}, "notes_on_the_results": {"notes": ["Part of Bi 6p lies far down, among the s bands, which pull its lower mark down to −10.7 eV, and can pull its centre too, which comes out at −3.69 eV, so neither is given as a value."]}, "run_times": {"this_property": ["Our DFT code, r²SCAN+rVV10 single point with density of states (10 atoms, 4×4×4 k-mesh, 8×8×8 k-mesh for the density of states): 44 s on 16 vCPUs (Intel Xeon)."]}}